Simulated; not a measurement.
{"formula": "K2IF", "space_group": "P4/nmm", "property": "effective masses", "method": {"name": "r²SCAN+rVV10 without spin–orbit coupling or phonons, as the bare bands' conductivity masses, averaged over each edge's carriers at 300 K", "program": "The DFT code and BoltzTraP2 26.3.1", "known_error": "In our tests against HSE06 with spin–orbit coupling, r²SCAN's mean masses were 8% off for the electrons of 12 semiconductors and 13% off for the holes of nine, which were mostly too light."}, "notes": ["A carrier's mass is the harmonic mean over directions.", "The distance to the next band is the least at one k-point, among the states within 0.1 eV of the edge.", "Spin–orbit coupling on its heavy atoms can change the masses markedly.", "Spin–orbit coupling splits a degenerate valence top, and can make the holes' density-of-states mass lighter.", "The remaining notes are on the crystal's structure and ground state.", "The gap of a halide in r²SCAN+rVV10 is typically 25 to 35% too narrow, by our tests.", "With spin–orbit coupling a gap in r²SCAN+rVV10 is usually too narrow, so it needn't be nearer the real one than the gap without."], "structure": {"origin_choice": 2, "cell": {"a": 4.954, "c": 9.805}, "sites": [["K", "2a", 0.75, 0.25, 0], ["K", "2c", 0.25, 0.25, 0.3346], ["I", "2c", 0.25, 0.25, 0.6948], ["F", "2c", 0.25, 0.25, 0.0814]], "relaxed_in": "r²SCAN+rVV10", "starting_structure": "a calculated one from the Alexandria database"}, "values": {"electron_mass_mₑ": 0.41, "electron_masses_by_direction_mₑ": {"in the ab plane": 0.38, "along c": 0.48}, "electron_density_of_states_mass_mₑ": 0.4, "effective_density_of_conduction_states_at_300_K_per_cm3": 6.4e+18, "conduction_bottom_at": "Γ", "distance_to_the_next_conduction_band_eV": 0.58, "hole_mass_mₑ": 2.9, "hole_masses_by_direction_mₑ": {"in the ab plane": 2.1, "along c": 16}, "hole_density_of_states_mass_mₑ": 6.0, "effective_density_of_valence_states_at_300_K_per_cm3": 3.7e+20, "valence_top_at": "Z", "distance_to_the_next_valence_band_eV": 0.0}, "ground_state": {"method": "r²SCAN+rVV10", "program": "dft", "energy_above_hull_meV_per_atom": 3, "magnetic_order": "none"}, "notes_on_the_results": {"notes": ["Two bands meet at the valence top, to within 5 meV."]}, "run_times": {"this_property": ["r²SCAN+rVV10 single point with band energies, 3 runs (8 atoms, 75 k-points): from 7 s (bands at 1 k-point) to 12 s (bands at 36 k-points) on 4 vCPUs (Intel Xeon), summing to 31 s.", "r²SCAN+rVV10 single point with band energies, 4 runs (8 atoms, 75 k-points): from 4 s (bands at 149 k-points) to 6 s (bands at 320 k-points) on 16 vCPUs (AMD EPYC), summing to 21 s.", "BoltzTraP2, band interpolation and Boltzmann transport (8 atoms, 6 bands, 317 irreducible k-points): 16 s on 4 vCPUs (AMD EPYC).", "Together these used 8.7 vCPU-minutes."]}}